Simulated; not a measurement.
{"formula": "Rb2KNi2F7", "space_group": "I4/mmm", "property": "relaxed structure and formation energy", "method": {"name": "r²SCAN+U (U = 2.4 eV on Ni)", "program": "dft", "known_error": "On oxides and halides with a U in our tests, it missed measured formation enthalpies by 0.03 eV per atom and volumes by 1% on average. Its competing phases and elements may have used any of our builds. Put on one zero, their energies agreed within 0.13 meV per atom in nine of ten, but about one magnetic run in fifty ended in another state."}, "notes": ["A learned potential took the relaxation's first steps, and DFT finished it. No distortion of lower symmetry was looked for, except any that an order of spins or orbitals brings, so the crystal may be unstable against one.", "The hull is built from a list of measured and predicted phases of these elements, in the same method. Most of those were relaxed by a learned potential and then loosely by DFT, which in a few left the potential's cell as it was.", "The energies of the metals with a U, and of O₂, F₂ and Cl₂, each have a shift that is fitted to measured formation enthalpies.", "In our tests on fluorides of Cr and Co, the method favoured the metal's higher valence by about 0.2 eV per metal atom, which bears on the energy above the hull.", "A label such as F1 counts that element's sites, in the structure's order.", "The formation energy is relative to bcc Rb, bcc K, Ni's fitted energy and F₂'s fitted energy.", "Our list of phases has no other structure of this formula, so none was compared.", "Its gap is called direct or indirect in the zone of the magnetic cell, which is twice as large as the crystal's primitive cell and folds its bands.", "In our tests on five chlorides and bromides, the gap in r²SCAN with a U was up to 1.5 eV too narrow. We have tested no fluoride, whose gap may be several eV too narrow.", "r²SCAN+U can choose the wrong magnetic order, or give one to a crystal that really has none."], "values": {"formation_energy_eV_per_atom": -2.713, "energy_above_hull_meV_per_atom": 0, "band_gap_eV": 5.15, "gap_is_direct": false, "least_direct_gap_eV": 5.19, "density_g_per_cm3": 4.28, "volume_Å3_per_atom": 14.9, "magnetic_order": "antiferromagnetic", "kind_of_order_is_decided_in_this_method": true, "net_moment_μB_per_formula_unit": 0.0, "dimensions_of_bonding": 3, "is_polar": false, "nearest_neighbours_Å": {"Ni–F": 2.0, "K–F": 2.83, "Rb–F": 2.85}, "neighbours": {"Rb": "9 F (1 at 2.85 and 8 at 2.87 Å)", "K": "12 F (8 at 2.83 and 4 at 2.87 Å) [KF₁₂ cuboctahedron]", "Ni": "6 F (1 at 2.00, 1 at 2.01 and 4 at 2.03 Å) [NiF₆ octahedron]", "F1": "2 Ni at 2.01 Å (180° apart) and 4 K at 2.87 Å", "F2": "1 Ni at 2.00 Å and 5 Rb (1 at 2.85 and 4 at 2.87 Å)", "F3": "2 Ni at 2.03 Å (178° apart), 2 K at 2.83 Å and 2 Rb at 2.87 Å"}, "shortest_distances_of_other_pairs_Å": {"Rb–Ni": 3.49, "K–Ni": 3.5, "Rb–K": 4.0}, "lowest_mixture_of_other_formulas": [{"formula": "Rb2NiF4", "space_group": "I4/mmm", "share_of_atoms": 0.583, "formation_energy_eV_per_atom": -2.741, "structure_is_from": "the Materials Project"}, {"formula": "KNiF3", "space_group": "Pm-3m", "share_of_atoms": 0.417, "formation_energy_eV_per_atom": -2.675, "structure_is_from": "the Materials Project"}], "energy_above_that_mixture_meV_per_atom": 0}, "structure": {"cell": {"a": 4.057, "c": 21.719}, "sites": [["Rb", "4e", 0, 0, 0.184], ["K", "2a", 0, 0, 0], ["Ni", "4e", 0, 0, 0.4075], ["F", "2b", 0, 0, 0.5], ["F", "4e", 0, 0, 0.3154], ["F", "8g", 0, 0.5, 0.0908]], "relaxed_in": "r²SCAN+U (U = 2.4 eV on Ni)", "before_relaxation": {"source": "a calculated one from the Alexandria database", "space_group": "I4/mmm", "cell": {"a": 4.111, "c": 21.981}, "sites": [["Rb", "4e", 0, 0, 0.1846], ["K", "2a", 0, 0, 0], ["Ni", "4e", 0, 0, 0.4074], ["F", "2b", 0, 0, 0.5], ["F", "4e", 0, 0, 0.3151], ["F", "8g", 0, 0.5, 0.0912]]}}, "notes_on_the_results": {"notes": ["Through its 6 F, Ni shares corners with 5 Ni (Ni–F–Ni 178 to 180°). That count leaves out Rb and K.", "Occupations of the d shells' natural orbitals, out of 1 for each spin, with U = 2.4 eV on Ni: Ni, majority 1.00 × 4, 0.99 and minority 1.00 × 3, 0.11, 0.10."]}, "run_times": {"relaxation_and_ground_state": ["The learned potential PET-OMat, first guess at the structure, which DFT may not use (12 atoms): 6 s on 4 vCPUs (Intel Xeon).", "r²SCAN+U single point, 12 runs: from 9 s (12 atoms, 49 k-points, light settings) to 30 s (24 atoms, 32 k-points, spin-polarised, light settings) on 4 vCPUs (Intel Xeon), summing to 3.5 min.", "r²SCAN+U single point, 3 runs (24 atoms, spin-polarised): from 4 s (36 k-points, light settings) to 30 s (128 k-points) on 16 vCPUs, summing to 44 s.", "r²SCAN+U relaxation (12 atoms, 64 k-points, spin-polarised, 5 steps): 23 s on 4 vCPUs (Intel Xeon).", "r²SCAN+U single point with band energies, 2 runs (24 atoms, 128 k-points, spin-polarised): 18 s (bands at 49 k-points) and 45 s (bands at 24 k-points) on 16 vCPUs.", "Together these used 44 vCPU-minutes."]}}